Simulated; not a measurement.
{"formula": "WMoRh4", "space_group": "C2/m", "property": "plasma frequency and Fermi velocity", "method": {"name": "r²SCAN", "program": "The DFT code and BoltzTraP2 26.3.1", "known_error": "In our tests on 28 metals, its plasma frequencies missed the measured ones by 13% in the median and were mostly too high, most of all in the magnets Fe and FeSn, at 1.7 and 2.6 times the measured."}, "notes": ["BoltzTraP2 interpolated the bands from 13720 irreducible k-points. The sums over the Fermi surface are at 300 K, without spin–orbit coupling. The plasma frequency is Drude's, unscreened. All electrons are taken to have one mean free path λ, which isn't calculated. Correlations that make electrons heavier are left out."], "values": {"plasma_frequency_eV": 6.15, "rms_fermi_velocity_1e5_m_per_s": 4.44, "resistivity_times_mean_free_path_1e-16_ohm_m2": 6.75, "lowest_plasma_frequency_eV": 4.46, "highest_plasma_frequency_eV": 7.63, "resistivity_times_mean_free_path_along_best_axis_1e-16_ohm_m2": 4.68, "resistivity_times_mean_free_path_along_worst_axis_1e-16_ohm_m2": 12.2}, "structure": {"cell": {"a": 8.699, "b": 3.812, "c": 5.446, "beta": 108.24}, "sites": [["W", "2a", 0, 0, 0], ["Mo", "2c", 0, 0, 0.5], ["Rh", "4i", 0.3344, 0, 0.167], ["Rh", "4i", 0.3352, 0, 0.6678]], "relaxed_in": "r²SCAN", "starting_structure": "a calculated one from the Alexandria database"}, "ground_state": {"method": "r²SCAN", "program": "dft", "energy_above_hull_meV_per_atom": 81, "magnetic_order": "none"}, "notes_on_the_results": {"notes": ["The plasma frequency is 7.63 eV along c, 5.95 along b and 4.46 normal to the bc plane, with a root mean square of 6.15. On their own k-mesh, these sums have 1.05 states per eV and atom at the Fermi level.", "The resistivity times λ is 4.68 × 10⁻¹⁶ Ω m² along c, 6.72 along b and 12.2 normal to the bc plane, with a harmonic mean of 6.75."]}, "run_times": {"this_property": ["r²SCAN single point with band energies (6 atoms, 525 k-points, bands at 262 k-points): 23 s on 4 vCPUs (Intel Xeon).", "r²SCAN single point with band energies, 20 runs (6 atoms, 525 k-points): from 5 s (bands at 320 k-points) to 33 s (bands at 1,524 k-points) on 16 vCPUs, summing to 4.3 min.", "BoltzTraP2, band interpolation and Boltzmann transport, 3 runs (6 atoms, 7 bands): from 11 s (262 irreducible k-points) to 26 s (1,690 irreducible k-points) on 4 vCPUs (AMD EPYC), summing to 48 s.", "BoltzTraP2, band interpolation and Boltzmann transport, 2 runs (6 atoms, 7 bands): 2.0 min (4,730 irreducible k-points) and 9.6 min (13,720 irreducible k-points) on 32 vCPUs.", "Together these used 7.4 vCPU-hours."]}}